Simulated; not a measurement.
{"formula": "NbO", "space_group": "Pm-3m", "property": "surface energy and work function", "of": {"face": "(1 1 0)", "termination": "half a plane of Nb2O2, with NbO at 1.49 Å beneath it as cut"}, "method": {"name": "r²SCAN on a slab", "program": "dft", "known_error": "In our r²SCAN tests, work functions were 0.2 eV too low on average and up to 0.7 (37 faces of 16 crystals), and five elements' mean surface energies within 21% of measurement; compounds' are untested."}, "notes": ["The surface stress is rough: in our test on one face of a metal, it went from 0.8 to 1.9 N/m with the mesh and the thickness.", "The cut leaves half of one plane on each side, and a face that ends in a whole plane can have very different values.", "The cut breaks 31.8 Nb–Nb (2.98 Å) and 15.9 Nb–O (2.11 Å) bonds per nm², for the two new faces together.", "The slab is bare and stoichiometric. A learned potential (PET-OMat) chose its cut and starting positions, from which r²SCAN relaxed it. A reconstruction may have been missed, and no other thickness was tried."], "values": {"surface_energy_J_per_m2": 2.25, "work_function_eV": 2.49, "tensile_surface_stress_averaged_over_directions_N_per_m": 0.7, "outer_atoms_move_out_from_slab_middle_A": {"Nb": -0.29, "O": 0.08}}, "structure": {"cell": {"a": 4.218}, "sites": [["Nb", "3c", 0, 0.5, 0.5], ["O", "3d", 0.5, 0, 0]], "relaxed_in": "r²SCAN", "starting_structure": "a measured one from the Crystallography Open Database", "slab": {"atoms": 30, "thickness_A": 14.9, "surface_cell": {"a": 4.22, "b": 5.96, "gamma": 90.0}}}, "ground_state": {"method": "r²SCAN", "program": "dft", "energy_above_hull_meV_per_atom": 0, "magnetic_order": "none"}, "notes_on_the_results": {"notes": ["Another cut of this face gives 2.53 J/m², as the mean of its two sides."]}, "run_times": {"this_property": ["The learned potential PET-OMat, screening and relaxations of candidate slabs, 3 runs (at most 112 atoms): from 41 s (1 face) to 1.7 min (7 faces) on 16 vCPUs, summing to 3.2 min.", "r²SCAN relaxation in a fixed cell, 4 runs (cell with vacuum): from 29 s (24 atoms, 81 k-points, 4 steps) to 7.8 min (60 atoms, 28 k-points, 6 steps) on 16 vCPUs, summing to 16 min.", "r²SCAN single point, 5 runs: from 23 s (12 atoms, 1,620 k-points) to 5.0 min (60 atoms, 60 k-points, cell with vacuum) on 16 vCPUs, summing to 8.8 min.", "r²SCAN single point, 2 runs (6 atoms): 14 s (2,704 k-points) and 39 s (2,860 k-points) on 4 vCPUs (AMD EPYC).", "Together these used 7.4 vCPU-hours.", "These runs were for 4 cuts of its faces together."]}}